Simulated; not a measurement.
{"material": "amorphous SiO₂/largely crystalline HfO₂ with an oxide layer of 50% La and 50% Li", "family": "dipole layers between amorphous silica and largely crystalline hafnia", "design": {"dopant": "La", "codopant": "Li", "share": 50}, "added_cations_1e14_per_cm2": {"La": 3.63, "Li": 3.63}, "method": "Learned potentials made this structure. NEP89 quenched the two films, and PET-MAD relaxed them, and then, with every mass set to 25 u, melted the middle of the stack at 5000 K, held it at 3200 K for 4.5 ps, cooled it to 1400 K in 9 ps and then to 100 K, and relaxed it. r²SCAN at 500 eV (PAW, Γ point, dipole correction) then relaxed it for up to 12 steps, towards 0.12 eV/Å. Atoms tagged 0 stayed where the potentials put them, and those tagged 2 moved as one body. The undoped stacks' and crystalline oxides' values were calculated beforehand in the DFT code, with the same PAW files. A threshold shift is the vacuum step of a blank, which is the same stack with a layer of HfO₂, less this stack's.", "check_against_measurements": "This method missed its check: for six elements, differences between mean shifts were 0.32 V off, where 0.25 was allowed and predicting no change gives 0.44. That supports a large change's direction, and not its size. The other quantities are unchecked. No measured shift was compared for Li.", "limits": "There is no silicon channel, gate metal or fixed charge, and the layer was put at the interface by hand. The potentials have no explicit long-range electrostatics. PET-MAD's energies favour large dipoles more than r²SCAN's do, so it probably exaggerates differences between layers. The slab's free faces can set its gap. The melt's height is fixed by an assumed volume for each oxide, which the added thickness mostly repeats.", "note": "This is one small glass. Its step scatters from glass to glass by 0.6 to 1.2 V, depending on the layer, so only the mean of many is a prediction. A state's shares are as the DFT code divides it among the atoms, and another division would give other shares.", "zero_of_the_shifts": "The blank only adds HfO₂ to HfO₂, which should shift nothing, yet its vacuum step lies 0.26 ± 0.05 V from that of the stack with no layer, for an unknown cause. So the zero of these shifts is unsure by about that much, and those from the blank were mostly more negative than the measured ones.", "threshold_shift_of_all_cells_V": {"mean": -0.989, "standard_error": 0.079, "cells": 128, "mean_from_the_stack_with_no_layer": -0.724}, "r2SCAN": {"vacuum_step_hafnia_less_silica_eV": -0.017, "slab_gap_eV": 4.058, "highest_filled_state_shares": {"O": 0.94, "Si": 0.0, "Hf": 0.04, "La": 0.0, "Li": 0.01}, "lowest_empty_state_shares": {"O": 0.66, "Si": 0.2, "Hf": 0.01, "La": 0.11, "Li": 0.02}, "threshold_shift_V": -1.554, "largest_force_left_eV_per_angstrom": 0.749, "dopants": {"La": {"effective_coordination_number": 4.28, "oxygen_bond_angstrom": 2.345, "share_of_its_oxygens_on_Si": 0.44, "share_of_its_oxygens_on_Hf": 0.62}, "Li": {"effective_coordination_number": 3.41, "oxygen_bond_angstrom": 1.93, "share_of_its_oxygens_on_Si": 0.42, "share_of_its_oxygens_on_Hf": 0.58}}, "Si_O_Si_bridges": 44, "oxygens_on_one_Si": 8, "O_O_bonds": 0}, "structure_from_the_learned_potentials": {"cell_angstrom": [10.5, 10.5, 28.0], "elements": "O Si Si O O Si Si O O Si O O O O O O Si Si O O O O O Si O O O O O Si O O Si Si Si O O O O O Si O Si O O Si O Si O O O O O O Si Si Si O Si O Si O O O O O Si Si Si O O O O O O O Hf O O Hf Hf O Hf O Hf O O Hf O O O Hf O O Hf O Hf O O Hf O O O O Hf O O O Hf Hf O O O Hf O Hf O Hf O O O Hf O Hf O Hf O O O Hf O O Hf O O Hf O Hf O O O Hf O O O La O O Li Li La O Li O O Li La O La O", "tags": "0111011010010010000011001111000001011000110100110100011000110100110110001221211212112121121222211112112222122112222121112112211212111221221121221111111111111111", "positions_angstrom": [[3.617, 1.126, 7.155], [0.248, 2.031, 11.156], [8.029, 0.937, 11.63], [7.985, 1.013, 9.992], [2.63, 7.328, 5.328], [6.75, 4.702, 10.704], [3.095, 1.339, 11.276], [6.095, 4.151, 5.565], [8.366, 8.855, 15.654], [1.507, 3.139, 5.951], [9.418, 0.23, 5.782], [2.238, 8.357, 9.856], [2.141, 4.634, 5.712], [0.182, 6.115, 5.774], [6.231, 3.306, 9.97], [10.441, 2.784, 5.619], [6.279, 2.517, 5.756], [1.749, 6.162, 6.104], [7.219, 9.412, 6.634], [8.988, 1.961, 7.705], [3.392, 10.277, 11.456], [7.669, 6.221, 15.487], [2.459, 2.173, 5.054], [8.832, 9.543, 6.735], [6.355, 4.225, 12.236], [2.594, 7.872, 12.399], [7.938, 7.514, 13.293], [8.766, 7.751, 10.779], [9.32, 8.074, 6.338], [2.61, 7.685, 8.424], [4.846, 8.746, 6.095], [6.202, 2.205, 7.354], [6.778, 5.261, 6.556], [7.409, 7.702, 14.889], [9.443, 6.507, 6.71], [0.06, 1.123, 9.798], [6.787, 1.677, 12.328], [1.699, 2.822, 7.546], [9.465, 6.393, 8.342], [7.808, 2.2, 5.304], [8.765, 8.49, 12.286], [5.866, 6.002, 10.289], [3.26, 8.761, 5.872], [0.318, 6.276, 10.686], [5.09, 1.649, 5.039], [9.194, 1.832, 6.08], [2.944, 1.73, 9.693], [3.189, 8.698, 11.183], [9.324, 9.931, 8.233], [8.301, 5.162, 10.508], [3.969, 6.852, 8.738], [2.619, 8.9, 7.349], [6.53, 4.688, 8.056], [7.975, 9.901, 12.078], [5.626, 2.751, 12.732], [3.077, 2.262, 8.182], [6.088, 8.315, 7.001], [6.265, 6.781, 6.511], [9.353, 6.395, 10.034], [1.63, 1.589, 11.94], [3.602, 1.123, 5.524], [4.258, 2.285, 11.898], [8.343, 5.433, 6.211], [1.749, 6.509, 7.712], [4.708, 8.199, 10.893], [10.19, 8.805, 12.978], [5.746, 3.326, 8.432], [9.213, 0.896, 8.931], [5.236, 7.336, 9.656], [5.972, 8.356, 8.634], [3.092, 10.142, 5.021], [4.138, 3.494, 8.282], [1.325, 2.558, 19.262], [0.229, 7.858, 20.955], [0.277, 9.609, 22.91], [4.109, 9.593, 18.993], [1.643, 9.608, 21.435], [1.281, 4.368, 17.302], [6.527, 0.796, 17.273], [6.892, 2.601, 21.454], [10.49, 7.811, 18.833], [5.481, 0.856, 20.965], [7.798, 2.446, 17.336], [4.086, 2.616, 19.048], [9.484, 4.352, 22.546], [6.603, 9.678, 19.349], [8.336, 9.605, 22.975], [0.008, 4.442, 18.849], [1.236, 0.824, 17.278], [8.003, 4.351, 21.167], [6.597, 4.103, 17.239], [6.892, 6.102, 21.453], [3.079, 9.606, 22.97], [8.338, 6.105, 22.975], [1.643, 2.607, 21.432], [3.801, 0.894, 17.204], [5.25, 7.794, 18.863], [2.76, 4.681, 12.907], [9.127, 0.636, 17.15], [6.895, 9.603, 21.449], [0.831, 8.332, 17.103], [1.35, 9.644, 19.287], [5.522, 2.601, 22.926], [5.476, 4.351, 20.967], [1.642, 6.108, 21.435], [2.758, 7.858, 21.151], [9.444, 6.099, 18.435], [8.007, 7.853, 21.162], [9.482, 7.854, 22.545], [5.385, 4.328, 18.845], [6.59, 6.046, 19.358], [5.478, 7.847, 20.966], [8.337, 2.601, 22.979], [9.484, 0.854, 22.544], [5.523, 6.1, 22.926], [2.617, 9.657, 17.543], [0.227, 4.356, 20.954], [5.182, 0.877, 18.859], [9.253, 9.385, 18.892], [6.602, 7.93, 17.442], [0.279, 2.607, 22.911], [2.608, 2.583, 17.558], [8.462, 2.898, 15.581], [4.225, 4.355, 22.547], [5.522, 9.604, 22.916], [2.736, 5.961, 17.567], [1.419, 6.18, 19.236], [2.76, 0.855, 21.149], [6.641, 2.537, 19.317], [4.225, 7.854, 22.547], [3.638, 7.825, 17.238], [5.873, 8.165, 14.737], [10.436, 0.829, 18.778], [2.756, 4.36, 21.151], [0.278, 6.105, 22.912], [7.688, 9.616, 17.576], [0.231, 0.861, 20.953], [4.227, 0.854, 22.546], [3.907, 4.308, 17.216], [9.362, 2.789, 18.61], [8.009, 0.854, 21.159], [1.895, 4.384, 14.638], [3.08, 2.606, 22.962], [3.08, 6.108, 22.967], [5.35, 2.87, 14.284], [2.133, 4.938, 10.894], [4.136, 6.05, 19.013], [0.08, 4.619, 14.088], [0.777, 7.64, 12.065], [4.029, 1.609, 15.216], [8.401, 4.5, 14.138], [0.435, 3.55, 10.76], [5.306, 4.0, 15.832], [2.492, 2.68, 15.481], [9.428, 1.696, 12.094], [7.581, 6.117, 17.534], [3.682, 7.918, 14.639], [2.402, 9.642, 15.413], [0.095, 9.894, 15.322], [2.57, 6.058, 15.502]]}, "structure_after_r2SCAN": {"cell_angstrom": [10.5, 10.5, 28.0], "elements": "O Si Si O O Si Si O O Si O O O O O O Si Si O O O O O Si O O O O O Si O O Si Si Si O O O O O Si O Si O O Si O Si O O O O O O Si Si Si O Si O Si O O O O O Si Si Si O O O O O O O Hf O O Hf Hf O Hf O Hf O O Hf O O O Hf O O Hf O Hf O O Hf O O O O Hf O O O Hf Hf O O O Hf O Hf O Hf O O O Hf O Hf O Hf O O O Hf O O Hf O O Hf O Hf O O O Hf O O O La O O Li Li La O Li O O Li La O La O", "tags": "0111011010010010000011001111000001011000110100110100011000110100110110001221211212112121121222211112112222122112222121112112211212111221221121221111111111111111", "positions_angstrom": [[3.617, 1.126, 7.155], [0.154, 2.014, 11.079], [7.992, 0.894, 11.59], [7.986, 1.035, 9.96], [2.63, 7.328, 5.328], [6.66, 4.74, 10.718], [3.044, 1.334, 11.234], [6.095, 4.151, 5.565], [8.444, 8.75, 15.26], [1.507, 3.139, 5.951], [9.418, 0.23, 5.782], [2.149, 8.378, 9.8], [2.141, 4.634, 5.712], [0.182, 6.115, 5.774], [6.201, 3.333, 9.975], [10.441, 2.784, 5.619], [6.279, 2.517, 5.756], [1.749, 6.162, 6.104], [7.219, 9.412, 6.634], [8.988, 1.961, 7.705], [3.073, 10.249, 11.528], [7.834, 6.084, 15.119], [2.459, 2.173, 5.054], [8.832, 9.543, 6.735], [6.293, 4.223, 12.245], [2.503, 7.714, 12.27], [8.157, 7.352, 12.982], [8.601, 7.87, 10.477], [9.32, 8.074, 6.338], [2.61, 7.685, 8.424], [4.846, 8.746, 6.095], [6.202, 2.205, 7.354], [6.778, 5.261, 6.556], [7.524, 7.562, 14.534], [9.443, 6.507, 6.71], [0.082, 1.015, 9.782], [6.838, 1.738, 12.284], [1.699, 2.822, 7.546], [9.465, 6.393, 8.342], [7.808, 2.2, 5.304], [8.714, 8.526, 11.994], [5.798, 6.06, 10.347], [3.26, 8.761, 5.872], [0.12, 6.361, 10.786], [5.09, 1.649, 5.039], [9.194, 1.832, 6.08], [2.936, 1.629, 9.639], [3.055, 8.677, 11.137], [9.324, 9.931, 8.233], [8.204, 5.216, 10.526], [3.969, 6.852, 8.738], [2.619, 8.9, 7.349], [6.53, 4.688, 8.056], [7.762, 9.851, 11.986], [5.591, 2.706, 12.682], [3.077, 2.262, 8.182], [6.088, 8.315, 7.001], [6.265, 6.781, 6.511], [9.242, 6.438, 9.989], [1.626, 1.884, 11.842], [3.602, 1.123, 5.524], [4.312, 2.145, 11.79], [8.343, 5.433, 6.211], [1.749, 6.509, 7.712], [4.62, 8.327, 10.841], [10.149, 8.994, 12.584], [5.746, 3.326, 8.432], [9.218, 0.888, 8.917], [5.193, 7.384, 9.675], [5.972, 8.356, 8.634], [3.092, 10.142, 5.021], [4.138, 3.494, 8.282], [1.207, 2.483, 18.79], [0.119, 7.765, 20.485], [0.168, 9.516, 22.44], [4.043, 9.503, 18.604], [1.534, 9.515, 20.965], [1.174, 4.3, 16.787], [6.441, 0.726, 16.765], [6.782, 2.508, 20.984], [10.381, 7.691, 18.395], [5.371, 0.763, 20.495], [7.7, 2.394, 16.841], [4.004, 2.552, 18.594], [9.374, 4.259, 22.076], [6.544, 9.599, 18.855], [8.226, 9.512, 22.505], [-0.089, 4.341, 18.375], [1.146, 0.685, 16.865], [7.894, 4.258, 20.697], [6.502, 4.057, 16.809], [6.782, 6.009, 20.983], [2.969, 9.513, 22.5], [8.228, 6.012, 22.505], [1.533, 2.514, 20.963], [3.715, 0.782, 16.827], [5.22, 7.706, 18.394], [3.135, 4.502, 12.949], [9.032, 0.612, 16.654], [6.786, 9.51, 20.979], [0.944, 8.052, 16.769], [1.243, 9.557, 18.852], [5.412, 2.508, 22.456], [5.367, 4.258, 20.497], [1.532, 6.015, 20.965], [2.648, 7.765, 20.681], [9.349, 5.988, 17.972], [7.897, 7.76, 20.692], [9.372, 7.761, 22.075], [5.264, 4.259, 18.38], [6.496, 5.968, 18.882], [5.368, 7.754, 20.497], [8.227, 2.508, 22.509], [9.374, 0.762, 22.074], [5.413, 6.007, 22.456], [2.555, 9.54, 17.192], [0.117, 4.264, 20.484], [5.128, 0.794, 18.399], [9.197, 9.311, 18.352], [6.575, 7.843, 16.951], [0.17, 2.514, 22.441], [2.526, 2.474, 17.153], [8.539, 3.061, 15.19], [4.115, 4.262, 22.078], [5.412, 9.511, 22.446], [2.602, 5.981, 17.176], [1.295, 6.052, 18.812], [2.651, 0.762, 20.679], [6.555, 2.438, 18.829], [4.116, 7.761, 22.078], [3.684, 7.765, 16.833], [6.009, 8.001, 14.273], [10.317, 0.749, 18.323], [2.647, 4.267, 20.681], [0.168, 6.012, 22.442], [7.619, 9.561, 17.08], [0.122, 0.768, 20.483], [4.117, 0.761, 22.076], [3.749, 4.265, 16.72], [9.246, 2.71, 18.136], [7.899, 0.761, 20.689], [2.036, 4.284, 14.51], [2.97, 2.514, 22.492], [2.97, 6.015, 22.497], [5.274, 2.663, 14.216], [1.755, 4.841, 11.265], [4.036, 5.976, 18.58], [0.502, 4.538, 13.269], [0.689, 7.622, 12.068], [3.954, 1.398, 14.928], [8.675, 4.538, 13.641], [0.037, 3.506, 10.561], [5.236, 4.017, 15.446], [2.373, 2.426, 15.11], [9.449, 1.51, 12.098], [7.52, 5.969, 17.112], [3.784, 7.835, 14.344], [2.384, 9.555, 15.043], [0.126, 9.918, 14.888], [2.464, 6.129, 15.157]]}, "run_times": ["melt and quench of 2 cells with the learned potential PET-MAD, 64 runs (160 atoms): 3,018 to 5,734 s each on 4 vCPUs (AMD EPYC, Intel Xeon).", "r²SCAN relaxation, 128 runs (160 atoms): 147 to 932 s each on 16 vCPUs (AMD EPYC, Intel Xeon).", "HSE06 single point, 4 runs (160 atoms): 391 to 880 s each on 16 vCPUs (AMD EPYC, Intel Xeon)."]}